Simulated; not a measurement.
{"fragment": "C", "formula": "C", "covered_by": "CO*, 4 in the cell, or 4.3 a nm²", "face": "NiAl(110)", "about": "Part of a network of reactions for the thermal atomic layer deposition of NiAl on itself. The slab was cut from the crystal at rev-vdW-DF2's lattice (a = 2.881 Å), and is 6.2 Å thick, with its lowest 50% of atoms held and Al and Ni outermost. In rev-vdW-DF2 it had the lowest surface energy of 8 endings of 5 low-index faces that aren't polar, each in its smallest cell, at chemical potentials midway between those of the film's equilibria with its two neighbouring solids. In rev-vdW-DF2's tests of this slab with Cl, CO and an adatom, a finer k-mesh than the energies' moved an energy of adsorption by up to 0.02 eV (1.2%), a wider cell (where the site was the same) by 0.01 eV (1.1%), and more held layers by 0.04 eV (2.9%), where the percentages are of those energies' mean size.", "method": "Plane-wave PAW DFT in our DFT code. rev-vdW-DF2 made the structures and vibrations, from starts that learned potentials proposed, and r²SCAN+rVV10, optB88-vdW and RPBE are single points on those structures. optB88-vdW is close kin to rev-vdW-DF2, so their agreement shows little. RPBE has no dispersion, so it binds large fragments too weakly, to the slab and to each other. A star marks what is adsorbed. Energies are electronic, with no zero-point energy unless they say so. PET-MAD ran with D3 dispersion. The slab is Al32Ni32, with its lowest 32 atoms held, in a cell of 0.94 nm² by 22.5 Å, with a dipole correction. Its k-mesh is 2×2 shifted for structures and 3×3 for energies, which are extrapolated from a Gaussian smearing of 0.2 eV. Each energy had a search for lower electronic states. rev-vdW-DF2's also tested for a magnet, and the other methods have spin only where it found one. In a bond or a structure the slab's atoms are marked (s) and the layer's (l), and z is from the slab's highest atom under the layer alone. Atoms count as bonded within 1.22 times the sum of their covalent radii plus 0.1 Å, and hollows of different stacking aren't told apart. Wavenumbers are with the slab held still, so by the reduced mass the stretch of a bond to one of its atoms is too low, by up to about half where that atom is much the lighter. The layer is held still too, so the stretch of a heavy atom's bond to one of its light atoms can be several times too low. The layer's copies are spectators, and whatever the equation names is added to them. Every structure has that same count, which stay whole on the slab but are arranged anew, and its energy is taken against the layer alone, as its own search arranged it, which needn't be the lowest way. What is added can squeeze the spectators into the rest of a small cell, which can cost more than on a wide face at this coverage. Only a metal atom that is added, bare or in a complex, may bond to spectators, and not if one of its ligands is their like. Any other bond to one counts as another species, and so as another step. Whether such a layer would form, or last at a process's temperature, isn't tested here.", "the_layer_alone_in_rev-vdW-DF2": {"copies_by_their_bonds": {"C to 1 Ni": 4}}, "known_errors": ["Against 9 binding energies of H, O and small molecules on Ru, Rh and Ir, derived from measurements, the mean absolute error was 0.33 eV (29% of the mean size) in rev-vdW-DF2, 0.49 (43%) in r²SCAN+rVV10, 0.33 (29%) in optB88-vdW and 0.29 (25%) in RPBE. In rev-vdW-DF2, all of them were too strong. RPBE's error is mostly that of NH₃ and two alkanes, which it binds too weakly or not at all. In rev-vdW-DF2, 7 differences between them of over 0.2 eV (0.61 on average) were 25% off, and 100% had the right sign. So rev-vdW-DF2 missed our pass mark (0.2 eV and 25%, with differences under 50% off and 85% right in sign). Trends between faces are barely tested. No measured case had a halogen, a precursor or a large ligand, or was on Mo or a compound.", "That check is of clean faces. Among spectators only two values were checked, water's binding among O on Ru and CO's barrier to burning among O on Rh (with 0.44 of a layer, against the measured 0.5), and the mean absolute error was 0.18 eV (20% of the mean size) in rev-vdW-DF2, 0.33 (37%) in r²SCAN+rVV10, 0.18 (21%) in optB88-vdW and 0.27 (30%) in RPBE. These are too few for a pass.", "A lower arrangement may exist. A fragment that is no step's reactant has seldom had such a start.", "Of 161 random states and tops on covered faces, a search twice as long from another seed found one lower by over 0.1 eV for 29 (18%), by 1.12 eV at most, and only a higher one for 25. It found one for 1 of the 2 that had none.", "In 14 random cases with no spin in the narrower cells, VASP's r²SCAN+rVV10 gave the saddles' heights over their two ends within 0.008 eV of this program's on average (1.0% of their mean size), and 0.04 eV at worst."], "search": "The learned potential PET-MAD relaxed 64 starts, and then 32 changes to the lowest. Some were set aside, as it bonded to a spectator (4 starts); a spectator rose out of contact with the slab (4 starts). Another learned potential relaxed the lowest again. DFT relaxed 4 of the proposed structures.", "reaction": "CH4(g) → C* + 2 H2(g)", "its_energy_eV": {"covered": {"rev-vdW-DF2": 2.26, "r²SCAN+rVV10": 2.33, "optB88-vdW": 2.26, "RPBE": 2.7, "range": "0.44 eV, 18% of their mean size (0.07 eV without RPBE)", "signs": "agree"}, "clean": {"rev-vdW-DF2": 2.02, "r²SCAN+rVV10": 2.08, "optB88-vdW": 2.0, "RPBE": 2.4}}, "rise_from_the_clean_face_eV": {"rev-vdW-DF2": 0.25, "r²SCAN+rVV10": 0.25, "optB88-vdW": 0.25, "RPBE": 0.3, "range": "0.05 eV, 19% of their mean size (0.00 eV without RPBE)", "signs": "agree"}, "in_rev-vdW-DF2": {"bonded": "C to 3 Al and 2 Ni", "bonded_on_the_clean_face": "C to 3 Al and 2 Ni", "bonds_to_the_slab_Å": {"C1–Ni(s)": [1.82, 1.82], "C1–Al(s)": [2.02, 2.02, 2.45]}, "bader_charge_e": -1.82, "work_function_eV": {"the_layer_alone": 5.25, "with_it": 5.25}, "wavenumbers_cm-1": "324 587 738", "to_the_nearest_spectators_Å": ["C1–C(l) 4.44", "C1–C(l) 4.46", "C1–C(l) 4.58"], "structure_Å": "C1 0.00 0.00 0.37; Al(s) 0.02 0.01 -2.08; Al(s) -1.58 1.19 -0.05; Al(s) 1.60 -1.15 -0.05; Ni(s) 1.04 1.43 -0.06; Ni(s) -1.02 -1.43 -0.10; C(l) -4.00 1.36 1.76; C(l) 4.08 -1.11 1.79; C(l) 2.34 -3.69 1.77"}, "run_times": ["a search for a fragment's layers with the learned potential PET-MAD (104 atoms): 2,151 s on 16 vCPUs (AMD EPYC).", "anneals by molecular dynamics, and relaxations with a learned potential, and not DFT (72 atoms): 95 s on one shared H100.", "relaxations with a learned potential, and not DFT, 2 runs (72 to 73 atoms): 1 to 2 s each on one shared H100.", "rev-vdW-DF2 relaxation of a slab in our DFT code, 9 runs (72 to 73 atoms): 40 to 188 s each on 16 vCPUs (AMD EPYC).", "rev-vdW-DF2 single point on a slab in our DFT code, with a search for lower electronic states, 3 runs (72 to 73 atoms): 16 to 320 s each on 16 vCPUs (AMD EPYC).", "a search for a fragment's poses with the learned potential PET-MAD (65 atoms): 40 s on 16 vCPUs (AMD EPYC).", "a search for a fragment's poses among spectators with the learned potential PET-MAD (73 atoms): 159 s on 16 vCPUs (AMD EPYC).", "r²SCAN+rVV10 single point on a slab in our DFT code, with a search for lower electronic states, 2 runs (72 to 73 atoms): 88 to 209 s each on 16 vCPUs (AMD EPYC, Intel Xeon).", "optB88-vdW single point on a slab in our DFT code, with a search for lower electronic states, 2 runs (72 to 73 atoms): 29 to 34 s each on 16 vCPUs (AMD EPYC).", "RPBE single point on a slab in our DFT code, with a search for lower electronic states, 2 runs (72 to 73 atoms): 15 to 77 s each on 16 vCPUs (AMD EPYC, Intel Xeon).", "rev-vdW-DF2 force constants of an adsorbate by finite differences in our DFT code (73 atoms): 150 s on 16 vCPUs (Intel Xeon)."]}